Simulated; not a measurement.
{"formula": "Nb2AlC", "space_group": "P6_3/mmc", "property": "the optical frequencies, with the atoms that move in each", "method": {"name": "lattice dynamics at Γ, starting from the crystal as relaxed in r²SCAN+D4", "program": "our DFT code", "run_in": "r²SCAN+D4", "as_run": ["Our DFT code calculated the vibrations at Γ from displacements in r²SCAN+D4, for the relaxed crystal."], "in_general": "The harmonic frequencies at the zone centre of the primitive cell are calculated in the ground state's own method and magnetic order, for a metal or an insulator. They leave out the longitudinal shift, anharmonicity and the rest of the zone, so they can't show that a crystal is stable. Against 15 or more crystals' measurements, r²SCAN's and HSE06's highest frequency was typically 2 or 3% off, more if soft. Our DFT code gives the force constants, or VASP the forces on displaced atoms, from which our own scripts take them. The scripts impose the crystal's symmetry and the acoustic sum rule, and find the modes."}, "notes": ["Our DFT code calculated the vibrations at Γ from displacements in r²SCAN+D4, for the relaxed crystal."], "structure": {"cell": {"a": 3.097, "c": 13.924}, "sites": [["Nb", "4f", "1/3", "2/3", 0.5896], ["Al", "2c", "1/3", "2/3", 0.25], ["C", "2a", 0, 0, 0]], "relaxed_in": "r²SCAN+D4", "starting_structure": "a calculated one from the Materials Project"}, "values": {"lowest_optical_vibration_at_Γ_in_cm⁻¹": 86, "highest_vibration_at_Γ_without_the_longitudinal_shift_in_cm⁻¹": 638}, "notes_on_the_results": {"notes": ["Optical vibrations at Γ in cm⁻¹, each with the element that has the largest share of its kinetic energy: 86 (×2, 94% Nb), 126 (94% Nb), 145 (×2, 55% Nb), 177 (×2, 100% Nb), 188 (×2, 88% Al), 198 (×2, 55% Al), 221 (81% Nb), 260 (100% Nb), 342 (81% Al), 356 (88% Al), 615 (94% C), 617 (94% C), 638 (×2, 94% C), 638 (×2, 94% C).", "Each element's frequency in cm⁻¹, if one of its atoms moved in every primitive cell, all in step, with the other atoms held, as a root mean square over sites and directions: Nb 191, Al 238 and C 613. That leaves out the forces between an atom and its own copies, the nearest 3.1 Å away, so an atom that moved alone could be far faster. The root mean square of all the frequencies at Γ, with the three acoustic ones as zero, is 355 cm⁻¹."]}, "run_times": {"this_calculation": ["Our DFT code, r²SCAN+D4 finite-difference Γ-point phonons with their ground state (8 atoms, 1,024 k-points): 50 s on 16 vCPUs (AMD EPYC)."]}}